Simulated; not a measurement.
{"formula": "C13H22O2", "space_group": "Cc", "property": "Bader charges", "method": {"name": "r²SCAN+rVV10, with Bader's analysis of the density", "program": "our DFT code", "known_error": "In our tests on over 100 crystals, our DFT code's and VASP's mean charges of an element differed by 0.01 e in the median, and by about 0.3 e at most, in perchlorates, where our DFT code's match a calculation with all the electrons."}, "notes": ["Sites are numbered by element in the order of the structure's list, and are given only where an element's atoms differ by 0.05 e or more.", "A Bader charge is not an oxidation state: in a salt it's usually smaller, and in an alloy it also counts how the atoms share the space.", "Our own script averages the atoms' charges, and gives any maximum of the density on a bond between two like atoms of a non-metal or metalloid to those atoms.", "The remaining notes are on the crystal's structure and ground state.", "In a crystal of molecules, the gap in r²SCAN+rVV10 was typically 35 to 45% narrower than by G₀W₀ in our tests."], "values": {"mean_charges_e": {"C": 0.07, "H": 0.07, "O": -1.21}, "charges_of_unlike_sites_e": {"C1": -0.07, "C2": -0.07, "C3": 0.51, "C4": 0.51, "C5": -0.02, "C6": 0.0, "C7": 0.03, "C8": 0.08, "C9": 0.01, "C10": -0.03, "C11": -0.05, "C12": 0.08, "C13": -0.06, "H1": 0.02, "H2": 0.03, "H3": 0.64, "H4": 0.02, "H5": 0.02, "H6": 0.64, "H7": 0.01, "H8": 0.0, "H9": -0.01, "H10": -0.01, "H11": 0.0, "H12": 0.02, "H13": 0.01, "H14": 0.01, "H15": 0.01, "H16": 0.0, "H17": 0.01, "H18": 0.0, "H19": 0.03, "H20": 0.01, "H21": 0.0, "H22": 0.03}, "mean_basin_volumes_Å3": {"C": 8.7, "H": 6.3, "O": 15.6}}, "structure": {"cell": {"a": 13.855, "b": 10.389, "c": 8.937, "beta": 116.56}, "sites": [["C", "4a", 0, 0.0894, 0], ["C", "4a", -0.0014, 0.1469, 0.1486], ["C", "4a", 0.0831, 0.3306, 0.8449], ["C", "4a", 0.2522, 0.3996, 0.6095], ["C", "4a", 0.2613, 0.16, 0.6188], ["C", "4a", 0.265, 0.2805, 0.3755], ["C", "4a", 0.2909, 0.1584, 0.305], ["C", "4a", 0.3019, 0.2805, 0.5654], ["C", "4a", 0.4104, 0.131, 0.361], ["C", "4a", 0.4094, 0.2252, 0.0999], ["C", "4a", 0.4213, 0.2956, 0.6753], ["C", "4a", 0.468, 0.2225, 0.2916], ["C", "4a", 0.4857, 0.3592, 0.3543], ["H", "4a", 0.0245, -0.0117, 0.0172], ["H", "4a", 0.075, 0.1337, 0.2601], ["H", "4a", 0.0969, 0.4437, 0.6786], ["H", "4a", 0.124, 0.3384, 0.9817], ["H", "4a", 0.1287, 0.2631, 0.8064], ["H", "4a", 0.1098, 0.4381, 0.4279], ["H", "4a", 0.1738, 0.1515, 0.5472], ["H", "4a", 0.1773, 0.2931, 0.3152], ["H", "4a", 0.2485, 0.1627, 0.1682], ["H", "4a", 0.2557, 0.0751, 0.3378], ["H", "4a", 0.2807, 0.1653, 0.7515], ["H", "4a", 0.2784, 0.4869, 0.5688], ["H", "4a", 0.2824, 0.4049, 0.7456], ["H", "4a", 0.2984, 0.0727, 0.6004], ["H", "4a", 0.2978, 0.365, 0.3419], ["H", "4a", 0.3317, 0.2743, 0.054], ["H", "4a", 0.3957, 0.1274, 0.0492], ["H", "4a", 0.4179, 0.0345, 0.318], ["H", "4a", 0.4458, 0.264, 0.8034], ["H", "4a", 0.4542, 0.1286, 0.4974], ["H", "4a", 0.4583, 0.2762, 0.051], ["H", "4a", 0.4965, 0.4256, 0.2689], ["O", "4a", 0.0827, 0.4543, 0.7768], ["O", "4a", 0.1375, 0.3949, 0.5376]], "relaxed_in": "r²SCAN+rVV10", "starting_structure": "a measured one from the Crystallography Open Database"}, "ground_state": {"method": "r²SCAN+rVV10", "program": "our DFT code", "energy_above_hull_meV_per_atom": 139, "magnetic_order": "none"}, "notes_on_the_results": {"notes": ["The remaining notes are on the crystal's structure and ground state.", "Its volume ends 6% smaller than in the measured structure from which it began. The calculation leaves out thermal and zero-point expansion."]}, "run_times": {"this_property": ["Our DFT code, r²SCAN+rVV10 single point with Bader charges (74 atoms, 72 k-points): 41 s on 16 vCPUs (AMD EPYC)."]}}